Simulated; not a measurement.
{"formula": "Cs2KAlP2", "space_group": "Ibam", "property": "Bader charges", "method": {"name": "r²SCAN+rVV10, with Bader's analysis of the density", "program": "our DFT code", "known_error": "In our tests on over 100 crystals, our DFT code's and VASP's mean charges of an element differed by 0.01 e in the median, and by about 0.3 e at most, in perchlorates, where our DFT code's match a calculation with all the electrons."}, "notes": ["A Bader charge is not an oxidation state: in a salt it's usually smaller, and in an alloy it also counts how the atoms share the space.", "Our own script averages the atoms' charges, and gives any maximum of the density on a bond between two like atoms of a non-metal or metalloid to those atoms.", "The remaining notes are on the crystal's structure and ground state.", "The gap in r²SCAN+rVV10 is typically 20 to 30% too narrow, by our tests."], "structure": {"cell": {"a": 7.417, "b": 15.579, "c": 6.519}, "sites": [["Cs", "8j", 0.247, 0.3226, 0], ["K", "4a", 0, 0, 0.25], ["Al", "4b", 0.5, 0, 0.25], ["P", "8j", 0.1753, 0.5825, 0]], "relaxed_in": "r²SCAN+rVV10", "starting_structure": "a calculated one from the Alexandria database"}, "values": {"mean_charges_e": {"Cs": 0.69, "K": 0.72, "Al": 2.06, "P": -2.08}, "mean_basin_volumes_Å3": {"Cs": 39.8, "K": 20.1, "Al": 7.1, "P": 40.7}}, "ground_state": {"method": "r²SCAN+rVV10", "program": "our DFT code", "energy_above_hull_meV_per_atom": 0, "magnetic_order": "none"}, "run_times": {"this_property": ["Our DFT code, r²SCAN+rVV10 single point with Bader charges (12 atoms, 120 k-points): 46 s on 4 vCPUs (Intel Xeon)."]}}